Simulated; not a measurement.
{"formula": "Ba3Ru2O9", "space_group": "R-3c", "property": "lattice thermal conductivity", "of": {"temperature_K": 600}, "method": {"name": "the phonons' Boltzmann equation with three-phonon, four-phonon and isotope scattering but none by electrons or spins, and wave-like tunnelling between branches, on forces from r²SCAN", "program": "The DFT code, phono3py 4.13 and FourPhonon 1.3, with our own scripts for the force constants", "known_error": "In our test on six metals, against the lattice's part in published calculations that have the electrons' scattering, three came within 15% and three were about 2 to 4 times too high, and four carbides and nitrides that we checked for their high values were 4 to 9 times too high."}, "notes": ["The crystal is taken as perfectly ordered, and any mixing of its elements on one kind of site, as in a solid solution, would usually lower the conductivity, and greatly if their masses differ widely.", "The conductivity is a mean over directions, for the perfect lattice as it is at 0 K, whether or not that survives to this temperature.", "The force constants were fitted to the forces in 50 randomly displaced supercells, without the long-range forces of Born charges, which need a gap.", "The forces are those of the ferromagnetic state that was calculated, at 0 K. Heat that the spins carry is left out, and so is their scattering of phonons. That scattering would lower the lattice's part, above all where the spins are disordered.", "In r²SCAN the crystal has no gap, or one of under 0.1 eV. Heat that electrons carry, which is most of a good metal's, is left out, and so is their scattering of phonons. In our test, InAs, InSb and black phosphorus, whose calculated gaps are under 0.1 eV, came within 13% of their measured conductivities. Cu, TiC and θ-TaN came within 15% of the lattice's part in published calculations that have that scattering, but W was 4 times as high. Al was about 2 to 3.5 times as high as published even without it. TiN, HfN, TaC and NbC, which were checked for their high values, were 4 to 9 times as high as published lattice parts.", "The strongest bonds set the cubic forces' share, which says little of a loosely held atom.", "The carriers' medians are weighted by the heat that each mode carries, and that of the free path needn't be the product of the other two. These medians follow whichever modes still carry the heat, so more scattering can raise them.", "Branches are counted from the lowest at each wavevector.", "The phonons' mesh has 225 wavevectors, and a listed mode's share of the heat is that of all its equivalent wavevectors together. The modes nearest Γ also stand for the longer waves that the mesh misses, so their shares, and those of the lowest frequencies, depend on the mesh.", "Tunnelling between branches is in the conductivity, and is left out of the shares of the heat and of the medians.", "The grains' walls are taken to scatter every phonon. The values by axis within one grain have the bulk crystal's tunnelling.", "An element's sites are numbered in the order in which the structure lists them.", "The heat capacity and the diffusivity too are the vibrations' alone.", "The supercells' electrons are smeared by 0.2 eV, which weakens any anomaly that comes from the Fermi surface.", "Wavevectors q are in the reciprocal axes of the conventional cell.", "The remaining notes are on the crystal's structure and ground state.", "Without a U, r²SCAN can turn an insulating oxide or halide with moments into a metal.", "r²SCAN can give a metal moments that are too large, or that the real one lacks, and can choose the wrong order."], "caution": "Some of these results are doubtful; see the notes after them.", "values": {"conductivity_W_per_m_K": 1.1, "isotopically_pure_conductivity_W_per_m_K": 1.1, "conductivity_in_100_nm_grains_W_per_m_K": 0.96, "conductivity_by_axis_within_one_100_nm_grain_W_per_m_K": {"a": 0.94, "b": 0.94, "c": 1.0}, "frequency_below_which_heat_is_carried_in_100_nm_grains_cm-1": {"50%": 45, "90%": 208}, "percent_of_heat_by_the_lowest_three_branches_in_100_nm_grains": 69, "lattice_thermal_diffusivity_mm2_per_s": 0.4, "isochoric_heat_capacity_MJ_per_m3_K": 2.72, "heat_carriers": {"median_free_path_nm": 9.3, "median_speed_km_per_s": 2.2, "median_lifetime_ps": 3.6, "percent_of_heat_capacity_that_carries_half_the_heat": 0.5}, "frequency_below_which_heat_is_carried_cm-1": {"50%": 41, "90%": 146}, "percent_of_heat_by_frequency_cm-1": {"0 to 50": 62, "50 to 100": 24, "100 to 150": 4, "150 to 200": 1, "200 to 250": 2, "250 to 300": 2, "300 to 350": 0, "350 to 400": 0, "over 400": 5}, "percent_of_heat_by_branch": {"1": 18, "2": 28, "3": 28, "4": 2, "5": 2, "6": 1, "7 to 84": 22}, "modes_that_carry_the_most_heat": [{"branch": 3, "at": "q = (1/5, 0, 0)", "equivalent_wavevectors": 6, "frequency_cm-1": 37, "speed_km_per_s": 4.5, "lifetime_ps": 11, "percent_of_heat": 13.9}, {"branch": 2, "at": "q = (1/5, 0, 0)", "equivalent_wavevectors": 6, "frequency_cm-1": 21, "speed_km_per_s": 2.7, "lifetime_ps": 18, "percent_of_heat": 8.0}, {"branch": 2, "at": "q = (1/5, 0, 1/3)", "equivalent_wavevectors": 6, "frequency_cm-1": 30, "speed_km_per_s": 2.4, "lifetime_ps": 10, "percent_of_heat": 3.4}, {"branch": 3, "at": "q = (0, 1/5, 1/3)", "equivalent_wavevectors": 6, "frequency_cm-1": 45, "speed_km_per_s": 3.7, "lifetime_ps": 4.0, "percent_of_heat": 3.2}, {"branch": 2, "at": "q = (0, 1/5, 1/3)", "equivalent_wavevectors": 6, "frequency_cm-1": 30, "speed_km_per_s": 2.4, "lifetime_ps": 9.0, "percent_of_heat": 3.0}, {"branch": 3, "at": "q = (0, 0, 1/3)", "equivalent_wavevectors": 2, "frequency_cm-1": 34, "speed_km_per_s": 3.8, "lifetime_ps": 8.4, "percent_of_heat": 2.9}, {"branch": 3, "at": "q = (1/5, 0, 1/3)", "equivalent_wavevectors": 6, "frequency_cm-1": 45, "speed_km_per_s": 3.6, "lifetime_ps": 3.4, "percent_of_heat": 2.6}, {"branch": 1, "at": "q = (1/5, 0, 1/3)", "equivalent_wavevectors": 6, "frequency_cm-1": 26, "speed_km_per_s": 2.4, "lifetime_ps": 6.1, "percent_of_heat": 2.0}], "heat_capacity_weighted_anharmonic_linewidth_percent_of_frequency": 7.3, "cubic_forces_at_classical_thermal_displacements_percent_of_harmonic": 27, "four_phonon_percent_of_heat_carrying_phonons_scattering": 11, "tunnelling_percent_of_conductivity": 30}, "structure": {"cell": {"a": 10.013, "c": 13.894}, "sites": [["Ba", "18e", 0.3329, 0, 0.25], ["Ru", "12c", 0, 0, 0.1476], ["O", "18e", 0.853, 0, 0.25], ["O", "36f", 0.0003, 0.1613, 0.4126]], "relaxed_in": "r²SCAN", "starting_structure": "a calculated one from the Alexandria database"}, "ground_state": {"method": "r²SCAN", "program": "dft", "energy_above_hull_meV_per_atom": 0, "magnetic_order": "ferromagnetic"}, "notes_on_the_results": {"notes": ["The conductivity is the same in every direction, to within 0.1%.", "The conductivity would be 10% higher without four-phonon scattering, and unchanged in the relaxation-time approximation.", "Our own correction for the longest sound waves, which phono3py's mesh samples poorly, gives 12% of the conductivity.", "Tunnelling isn't calculated again for the mean values without four-phonon scattering, with one isotope of each element and in grains, but is held at 0.32 W/(m K).", "By the fitted force constants, the lowest optical mode at Γ is 63 cm⁻¹, with 98% of its kinetic energy on Ba; and the lowest mode of the waves that double the cell, at q = (0, 1/2, 1), is 46 cm⁻¹, moving the atoms mostly along c, with 43% of its kinetic energy on Ru, 30% on O (20% on O2) and 27% on Ba.", "At 600 K its phonons are strongly damped. Heat then also shifts their frequencies, which is left out, and can change the value by a third or more.", "A separate calculation of its harmonic spectrum, by frozen waves, found no imaginary mode at its own wavevectors.", "The remaining notes are on the crystal's structure and ground state.", "The Ru ions lie on a symmetry axis and, by a rough count from the net moment, may have their d level partly filled. Uniform strains that split it led to no clearly lower state, but no run started from a Jahn–Teller distortion that alternates from ion to ion. So r²SCAN could have missed a gap that needs such a distortion, or an order of the orbitals or charges.", "The ground state leaves out spin–orbit coupling, which is strong on Ru, and can change or remove the moments, and with them the order and any gap."]}, "run_times": {"this_property": ["Drawing of randomly displaced supercells: 2 s on 4 vCPUs (Intel Xeon).", "r²SCAN single point, 54 runs (spin-polarised): from 1.8 min (112 atoms, 12 k-points) to 9.2 min (140 atoms, 12 k-points) on 16 vCPUs, summing to 3.3 h.", "phono3py and FourPhonon, phonon Boltzmann transport with three-phonon scattering and randomly sampled four-phonon processes, after a fit of force constants to given forces (28 atoms, 225 three-phonon q-points): 4.5 min on 16 vCPUs (AMD EPYC).", "Together these used 54 vCPU-hours."]}}